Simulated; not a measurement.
{"formula": "MgHgS2", "space_group": "P3m1", "property": "surface energy and band edges", "of": {"face": "(1 1 -2 0)", "termination": "MgHgS2, with MgHgS2 at 2.05 Å beneath it as cut"}, "method": {"name": "r²SCAN on a slab, with HSE06 for the band edges that are marked so", "program": "dft", "known_error": "In our tests on ten faces, ionisation energies were on average 0.4 eV off in HSE06 and 0.8 in r²SCAN, and up to 1.1 and 1.7 too low (MgO), and seven faces' affinities 0.3 and 0.4 eV off on average, and up to 0.9 and 1.2; the surface energy is untested."}, "notes": ["The cut breaks 4.2 Hg–S (2.55 Å) and 4.2 Mg–S (2.47 Å) bonds per nm², for the two new faces together.", "The slab is bare and stoichiometric. A learned potential (PET-OMat) chose its cut and starting positions, from which r²SCAN relaxed it, with its middle held. A reconstruction may have been missed.", "The values leave out spin–orbit coupling."], "caution": "The crystal's structure or ground state is in some doubt; see the notes after the results.", "structure": {"cell": {"a": 4.108, "c": 6.66}, "sites": [["Mg", "1a", 0, 0, 0], ["Hg", "1b", "1/3", "2/3", 0.4892], ["S", "1a", 0, 0, 0.6309], ["S", "1b", "1/3", "2/3", 0.105]], "relaxed_in": "r²SCAN", "starting_structure": "a calculated one from the Open Quantum Materials Database", "slab": {"atoms": 40, "thickness_A": 20.5, "surface_cell": {"a": 6.66, "b": 7.12, "gamma": 90.0}}}, "values": {"surface_energy_J_per_m2": 0.39, "ionisation_energy_eV": 5.91, "electron_affinity_eV": 4.74, "ionisation_energy_hse06_eV": 6.26, "electron_affinity_hse06_eV": 4.54, "gap_at_face_eV": 1.16, "tensile_surface_stress_averaged_over_directions_N_per_m": 0.2, "outer_atoms_move_out_from_slab_middle_A": {"Hg": -0.23, "S": {"least": -0.04, "greatest": 0.24}, "Mg": -0.57}}, "ground_state": {"method": "r²SCAN", "program": "dft", "energy_above_hull_meV_per_atom": 40, "magnetic_order": "none"}, "notes_on_the_results": {"notes": ["The remaining notes are on the crystal's structure and ground state.", "Another structure of this formula, one from Alexandria in space group Pna2_1, lies 5 meV per atom below the crystal.", "Without spin–orbit coupling, a narrow gap in r²SCAN of a compound of Sb, Te, Hg or Tl can be too wide as well as too narrow."]}, "run_times": {"this_property": ["The learned potential PET-OMat, first guess at the structure, which DFT may not use (4 atoms): 11 s on 4 vCPUs (AMD EPYC).", "The learned potential PET-OMat, screening and relaxations of candidate slabs, 4 runs (at most 128 atoms): from 42 s (1 face) to 2.1 min (12 faces) on 16 vCPUs, summing to 4.8 min.", "r²SCAN relaxation in a fixed cell, 6 runs (cell with vacuum): from 16 s (28 atoms, 9 k-points, 6 steps) to 84 s (40 atoms, 9 k-points, 8 steps) on 16 vCPUs, summing to 3.8 min.", "r²SCAN single point, 15 runs: from 11 s (4 atoms, 120 k-points) to 1.9 min (28 atoms, 15 k-points, cell with vacuum) on 4 vCPUs (Intel Xeon), summing to 10 min.", "r²SCAN single point, 15 runs: from 19 s (8 atoms, 1,029 k-points) to 4.2 min (56 atoms, 49 k-points, cell with vacuum) on 16 vCPUs, summing to 24 min.", "r²SCAN single point with band energies, 3 runs (cell with vacuum): from 13 s (24 atoms, 20 k-points, bands at 26 k-points) to 87 s (40 atoms, 12 k-points, bands at 20 k-points) on 16 vCPUs, summing to 2.3 min.", "r²SCAN single point with band energies, 2 runs (4 atoms, bands at 1 k-point): 6 s (100 k-points) and 9 s (196 k-points) on 4 vCPUs (Intel Xeon).", "HSE06 single point, 4 runs: from 14 s (16 atoms, 6 k-points, cell with vacuum) to 49 s (28 atoms, 4 k-points, cell with vacuum) on 16 vCPUs, summing to 1.8 min.", "Together these used 11 vCPU-hours.", "These runs were for 8 cuts of its faces together."]}}